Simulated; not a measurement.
{"formula": "Li2Ta2O3F6", "space_group": "P3_121", "property": "relaxed structure and formation energy", "method": {"name": "r²SCAN", "program": "dft", "known_error": "On oxides and halides in our tests, it missed measured formation enthalpies by 0.07 eV per atom and volumes by 1% on average. Its competing phases and elements may have used any of our builds. Put on one zero, their energies agreed within 0.13 meV per atom in nine of ten, but about one magnetic run in fifty ended in another state."}, "notes": ["A learned potential took the relaxation's first steps, and DFT finished it. No distortion of lower symmetry was looked for, except any that an order of spins or orbitals brings, so the crystal may be unstable against one.", "The values with spin–orbit coupling rest on a further run, with no atom moved. All the others leave it out.", "The hull is built from a list of measured and predicted phases of these elements, in the same method. Most of those were relaxed by a learned potential and then loosely by DFT, which in a few left the potential's cell as it was.", "In our tests the cohesive energies of 22 transition metals missed by 0.4 eV per atom on average, and a compound carries its elements' errors in proportion.", "A label such as O1 counts that element's sites, in the structure's order.", "The formation energy is relative to bcc Li, bcc Ta, O₂ molecules and F₂ molecules.", "Our list of phases has no other structure of this formula, so none was compared.", "In a wide-gap oxide of Ti, V, Nb, Ta, Mo or W, the gap in r²SCAN is typically 0 to 15% below the measured edge of absorption, by our tests.", "With spin–orbit coupling a gap in r²SCAN is usually too narrow, so it needn't be nearer the real one than the gap without."], "caution": "Some of these results are doubtful; see the notes after them.", "values": {"formation_energy_eV_per_atom": -3.338, "energy_above_hull_meV_per_atom": 0, "cohesive_energy_eV_per_atom": 5.87, "band_gap_eV": 4.43, "gap_is_direct": true, "least_direct_gap_eV": 4.43, "density_g_per_cm3": 4.7, "volume_Å3_per_atom": 14.61, "magnetic_order": "none", "formation_energy_with_spin_orbit_eV_per_atom": -3.335, "band_gap_with_spin_orbit_eV": 4.28, "least_direct_gap_with_spin_orbit_eV": 4.28, "dimensions_of_bonding": 3, "is_polar": false, "nearest_neighbours_Å": {"Li–F": 1.85, "Ta–O": 1.88}, "neighbours": {"Li": "5 F at 1.85 to 2.18 Å [LiF₅ square pyramid]", "Ta": "3 O (1 at 1.88, 1 at 1.89 and 1 at 1.92 Å) and 3 F (1 at 1.96, 1 at 2.00 and 1 at 2.02 Å) [TaO₃F₃ octahedron, angles 78 to 98°]", "O1 and O2": "2 Ta at 1.88 to 1.92 Å (167° apart)", "F1": "1 Li at 1.85 Å and 1 Ta at 1.96 Å", "F2": "2 Li at 1.91 and 2.02 Å and 1 Ta at 2.02 Å", "F3": "2 Li at 1.92 and 2.18 Å and 1 Ta at 2.00 Å"}, "shortest_distances_of_other_pairs_Å": {"Li–Li": 3.02, "Li–Ta": 3.22, "Ta–Ta": 3.76}, "lowest_mixture_of_other_formulas": [{"formula": "TaO2F", "space_group": "P3_121", "share_of_atoms": 0.462, "formation_energy_eV_per_atom": -3.283, "structure_is_from": "our own calculations"}, {"formula": "LiTaF6", "space_group": "R-3", "share_of_atoms": 0.308, "formation_energy_eV_per_atom": -3.492, "structure_is_from": "the Materials Project"}, {"formula": "LiF", "space_group": "Fm-3m", "share_of_atoms": 0.231, "formation_energy_eV_per_atom": -3.171, "structure_is_from": "the Materials Project"}], "energy_above_that_mixture_meV_per_atom": -16}, "structure": {"cell": {"a": 5.61, "c": 20.904}, "sites": [["Li", "6c", 0.0057, 0.4541, 0.5238], ["Ta", "6c", 0.1168, 0.332, 0.3796], ["O", "3a", 0.9133, 0, "1/3"], ["O", "6c", 0.0728, 0.5745, 0.9921], ["F", "6c", 0.1234, 0.8338, 0.2362], ["F", "6c", 0.1682, 0.3574, 0.8833], ["F", "6c", 0.2872, 0.6371, 0.4436]], "relaxed_in": "r²SCAN", "before_relaxation": {"source": "a calculated one from the Materials Project", "space_group": "P3_121", "cell": {"a": 5.672, "c": 21.278}, "sites": [["Li", "6c", 0.0059, 0.4529, 0.5247], ["Ta", "6c", 0.112, 0.332, 0.3789], ["O", "3a", 0.902, 0, "1/3"], ["O", "6c", 0.0745, 0.5807, 0.9915], ["F", "6c", 0.1207, 0.8415, 0.2382], ["F", "6c", 0.1675, 0.365, 0.8832], ["F", "6c", 0.2939, 0.637, 0.442]]}}, "notes_on_the_results": {"notes": ["Through its 5 F, Li shares edges with 2 Li and 1 Ta, and corners with 3 Ta. Through its 3 O and 3 F, Ta shares an edge with 1 Li, and corners with 3 Li and 3 Ta (Ta–O–Ta 167°).", "The relaxed crystal is itself among the listed phases, one from the Materials Project, and the Materials Project or the COD lists a sample in its space group.", "No moments survive from a start with parallel spins.", "The band gap is direct, at a point near k = (0.03, 0, 0.08). Here k is in the reciprocal axes of the conventional cell.", "Its band edges weren't searched for again with spin–orbit coupling, so its gap with that may be too wide."]}, "run_times": {"relaxation_and_ground_state": ["The learned potential PET-MAD, first guess at the structure, which DFT may not use (39 atoms): 14 s on 4 vCPUs (AMD EPYC).", "r²SCAN single point, 2 runs (39 atoms): 15 s (98 k-points) and 17 s (36 k-points, spin-polarised) on 16 vCPUs (AMD EPYC).", "r²SCAN single point (39 atoms, 16 k-points): 15 s on 4 vCPUs (AMD EPYC).", "r²SCAN relaxation (39 atoms, 36 k-points, 7 steps): 25 s on 16 vCPUs (AMD EPYC).", "r²SCAN single point with band energies, 6 runs (39 atoms, 36 k-points): from 11 s (bands at 6 k-points) to 22 s (bands at 24 k-points) on 16 vCPUs (AMD EPYC), summing to 96 s.", "r²SCAN+SOC single point with band energies (39 atoms, 16 k-points, bands at 10 k-points): 27 s on 16 vCPUs (AMD EPYC).", "Together these used 50 vCPU-minutes."]}}